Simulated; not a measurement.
{"formula": "Ti12ZnSn3", "space_group": "Pmmm", "property": "Bader charges", "method": {"name": "r²SCAN, with Bader's analysis of the density", "program": "our DFT code", "known_error": "In our tests on over 100 crystals, our DFT code's and VASP's mean charges of an element differed by 0.01 e in the median, and by about 0.3 e at most, in perchlorates, where our DFT code's match a calculation with all the electrons."}, "notes": ["Sites are numbered by element in the order of the structure's list, and are given only where an element's atoms differ by 0.05 e or more.", "A range is over the atoms of one site, which the magnetic order or its distortion makes unlike.", "A Bader charge is not an oxidation state: in a salt it's usually smaller, and in an alloy it also counts how the atoms share the space.", "Our own script averages the atoms' charges, and gives any maximum of the density on a bond between two like atoms of a non-metal or metalloid to those atoms.", "Electrons between the atoms, as in an electride, count as an atom's unless the density has a maximum there.", "The values leave out spin–orbit coupling.", "The remaining notes are on the crystal's structure and ground state.", "r²SCAN can give a metal moments that are too large, or that the real one lacks, and can choose the wrong order."], "caution": "The crystal's structure or ground state is in some doubt; see the notes after the results.", "structure": {"cell": {"a": 5.207, "b": 5.197, "c": 10.411}, "sites": [["Ti", "2i", 0.2582, 0, 0], ["Ti", "2j", 0.2507, 0, 0.5], ["Ti", "2r", 0, 0.5, 0.1175], ["Ti", "2r", 0, 0.5, 0.3716], ["Ti", "4v", 0.5, 0.2521, 0.2434], ["Zn", "1f", 0.5, 0.5, 0], ["Sn", "1h", 0.5, 0.5, 0.5], ["Sn", "2q", 0, 0, 0.2498]], "relaxed_in": "r²SCAN", "starting_structure": "a calculated one from the Alexandria database"}, "values": {"mean_charges_e": {"Ti": 0.59, "Zn": -1.63, "Sn": -1.81}, "charges_of_unlike_sites_e": {"Ti1": {"from": 0.54, "to": 0.59}, "Ti2": 0.6, "Ti3": 0.56, "Ti4": 0.63, "Ti5": 0.59}, "mean_basin_volumes_Å3": {"Ti": 14.5, "Zn": 22.6, "Sn": 28.4}}, "ground_state": {"method": "r²SCAN", "program": "our DFT code", "energy_above_hull_meV_per_atom": 22, "magnetic_order": "ferrimagnetic", "kind_of_order_is_decided_in_this_method": false}, "notes_on_the_results": {"notes": ["The remaining notes are on the crystal's structure and ground state.", "The magnetic order is undecided, since the lowest states are too close to rank with confidence.", "In its magnetic order, a distortion shifts atoms by up to 0.03 Å, which is averaged out in the structure that is given."]}, "run_times": {"this_property": ["Our DFT code, r²SCAN single point with Bader charges (32 atoms, 192 k-points, spin-polarised): 6.5 min on 16 vCPUs (Intel Xeon)."]}}